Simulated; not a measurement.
{"formula": "Ti2NiIr2CuGa2", "space_group": "P-4m2", "property": "Bader charges", "method": {"name": "r²SCAN, with Bader's analysis of the density", "program": "our DFT code", "known_error": "In our tests on over 100 crystals, our DFT code's and VASP's mean charges of an element differed by 0.01 e in the median, and by about 0.3 e at most, in perchlorates, where our DFT code's match a calculation with all the electrons."}, "notes": ["A Bader charge is not an oxidation state: in a salt it's usually smaller, and in an alloy it also counts how the atoms share the space.", "Our own script averages the atoms' charges, and gives any maximum of the density on a bond between two like atoms of a non-metal or metalloid to those atoms.", "Electrons between the atoms, as in an electride, count as an atom's unless the density has a maximum there.", "The values leave out spin–orbit coupling."], "caution": "The crystal's structure or ground state is in some doubt; see the notes after the results.", "structure": {"cell": {"a": 4.261, "c": 6.07}, "sites": [["Ti", "2g", 0, 0.5, 0.2475], ["Ni", "1a", 0, 0, 0], ["Ir", "1b", 0.5, 0.5, 0], ["Ir", "1d", 0, 0, 0.5], ["Cu", "1c", 0.5, 0.5, 0.5], ["Ga", "2g", 0, 0.5, 0.7504]], "relaxed_in": "r²SCAN", "starting_structure": "a calculated one from the Open Quantum Materials Database"}, "values": {"mean_charges_e": {"Ti": 1.49, "Ni": -0.24, "Ir": -1.68, "Cu": -0.17, "Ga": 0.39}, "mean_basin_volumes_Å3": {"Ti": 9.1, "Ni": 12.7, "Ir": 21.3, "Cu": 12.4, "Ga": 12.1}}, "ground_state": {"method": "r²SCAN", "program": "our DFT code", "energy_above_hull_meV_per_atom": 58, "magnetic_order": "antiferromagnetic"}, "notes_on_the_results": {"notes": ["The remaining notes are on the crystal's structure and ground state.", "Only some starts reach its moments, and DFT often gives such a metal moments that the real one lacks, so this one's may not be real."]}, "run_times": {"this_property": ["Our DFT code, r²SCAN single point with Bader charges (16 atoms, 384 k-points, spin-polarised): 59 s on 16 vCPUs (AMD EPYC)."]}}